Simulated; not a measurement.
{"material": "amorphous SiO₂/largely crystalline HfO₂ with an oxide layer of 75% Y and 25% Sr", "family": "dipole layers between amorphous silica and largely crystalline hafnia", "design": {"dopant": "Sr", "codopant": "Y", "share": 75}, "added_cations_1e14_per_cm2": {"Sr": 1.81, "Y": 5.44}, "method": "Learned potentials made this structure. NEP89 quenched the two films, and PET-MAD relaxed them, and then, with every mass set to 25 u, melted the middle of the stack at 5000 K, held it at 3200 K for 4.5 ps, cooled it to 1400 K in 9 ps and then to 100 K, and relaxed it. r²SCAN at 500 eV (PAW, Γ point, dipole correction) then relaxed it for up to 12 steps, towards 0.12 eV/Å. Atoms tagged 0 stayed where the potentials put them, and those tagged 2 moved as one body. The undoped stacks' and crystalline oxides' values were calculated beforehand in the DFT code, with the same PAW files. A threshold shift is the vacuum step of a blank, which is the same stack with a layer of HfO₂, less this stack's.", "check_against_measurements": "This method missed its check: for six elements, differences between mean shifts were 0.32 V off, where 0.25 was allowed and predicting no change gives 0.44. That supports a large change's direction, and not its size. The other quantities are unchecked. Measured with Sr alone, in other stacks: the most negative of five caps of unknown dose (Kirsch et al., Applied Physics Letters, 2008), whose shifts were 0.25 to 0.6 V in size (Sivasubramani et al., VLSI Symposium 2007). Measured with Y alone, in other stacks: −0.14 V for 0.1 nm of its oxide, and −0.22 V for 0.7 nm (Zheng et al., IEEE Transactions on Electron Devices, 2022).", "limits": "There is no silicon channel, gate metal or fixed charge, and the layer was put at the interface by hand. The potentials have no explicit long-range electrostatics. PET-MAD's energies favour large dipoles more than r²SCAN's do, so it probably exaggerates differences between layers. The slab's free faces can set its gap. The melt's height is fixed by an assumed volume for each oxide, which the added thickness mostly repeats.", "note": "This is one small glass. Its step scatters from glass to glass by 0.6 to 1.2 V, depending on the layer, so only the mean of many is a prediction. A state's shares are as the DFT code divides it among the atoms, and another division would give other shares.", "zero_of_the_shifts": "The blank only adds HfO₂ to HfO₂, which should shift nothing, yet its vacuum step lies 0.26 ± 0.05 V from that of the stack with no layer, for an unknown cause. So the zero of these shifts is unsure by about that much, and those from the blank were mostly more negative than the measured ones.", "threshold_shift_of_all_cells_V": {"mean": -0.587, "standard_error": 0.08, "cells": 128, "mean_from_the_stack_with_no_layer": -0.322}, "r2SCAN": {"vacuum_step_hafnia_less_silica_eV": -1.929, "slab_gap_eV": 3.368, "highest_filled_state_shares": {"O": 0.94, "Si": 0.05, "Hf": 0.0, "Y": 0.0, "Sr": 0.01}, "lowest_empty_state_shares": {"O": 0.55, "Si": 0.01, "Hf": 0.31, "Y": 0.11, "Sr": 0.01}, "threshold_shift_V": 0.107, "largest_force_left_eV_per_angstrom": 0.1, "dopants": {"Sr": {"effective_coordination_number": 4.58, "oxygen_bond_angstrom": 2.544, "share_of_its_oxygens_on_Si": 0.8, "share_of_its_oxygens_on_Hf": 0.2}, "Y": {"effective_coordination_number": 5.32, "oxygen_bond_angstrom": 2.249, "share_of_its_oxygens_on_Si": 0.3, "share_of_its_oxygens_on_Hf": 0.7}}, "Si_O_Si_bridges": 42, "oxygens_on_one_Si": 12, "O_O_bonds": 0}, "structure_from_the_learned_potentials": {"cell_angstrom": [10.5, 10.5, 29.0], "elements": "O O Si O O O O O O Si Si Si Si O O Si O Si O O O Si Si O O Si O O Si O O O O Si O Si Si O O Si O O O O O O O O Si O O O Si O O O O Si Si Si Si O Si Si O O O O O Si O O Hf O O Hf O Hf Hf O O O Hf Hf O O Hf O Hf O Hf O O O Hf O Hf O O O O O Hf O O O O O O O O O O O O O O O O Hf O O Hf Hf O O O Hf O O Hf Hf O O O Hf O O Hf Hf O Hf Hf Hf O Y O Y O Y Y O O O O Sr Y O Sr Y O O O", "tags": "1100100101001000111011101110101010011110011010010110010101100001001110102121212121212111222222121111122122221112111121111112112222112222122121221111111111111111111", "positions_angstrom": [[2.551, 2.924, 14.956], [4.426, 8.366, 9.785], [0.344, 5.976, 6.09], [9.718, 9.804, 5.279], [6.167, 0.92, 12.045], [4.152, 6.838, 7.777], [7.251, 0.693, 5.163], [10.465, 2.845, 10.27], [0.529, 8.757, 7.397], [7.324, 0.52, 10.991], [0.458, 9.596, 8.769], [3.5, 6.407, 6.35], [4.065, 8.876, 11.268], [6.832, 5.11, 6.64], [0.654, 3.058, 7.822], [5.507, 4.121, 6.508], [6.814, 10.321, 9.646], [9.056, 8.603, 10.97], [8.155, 5.782, 8.964], [6.113, 8.684, 7.783], [5.571, 2.779, 10.378], [5.068, 4.149, 9.617], [7.723, 5.664, 10.481], [4.323, 5.068, 5.893], [0.58, 0.976, 15.293], [1.907, 1.718, 15.783], [6.12, 3.669, 15.58], [5.189, 3.599, 8.017], [0.876, 2.115, 9.124], [5.562, 2.706, 5.637], [8.588, 4.504, 11.265], [8.28, 10.356, 7.366], [8.176, 1.835, 10.619], [6.818, 10.139, 8.049], [4.544, 0.043, 5.247], [5.357, 2.334, 11.904], [6.129, 4.453, 14.123], [8.299, 9.88, 11.699], [9.518, 9.106, 9.507], [5.759, 1.071, 5.8], [3.595, 9.379, 7.397], [5.25, 8.506, 12.272], [6.161, 5.278, 10.337], [9.48, 6.137, 7.02], [6.07, 3.341, 12.95], [8.721, 3.647, 7.37], [3.735, 7.748, 5.388], [1.509, 8.988, 9.835], [0.486, 8.895, 5.763], [2.281, 1.885, 9.92], [8.214, 7.169, 11.138], [1.92, 6.02, 6.568], [4.563, 8.34, 8.201], [1.469, 0.766, 12.213], [1.916, 9.595, 5.318], [3.651, 4.637, 10.061], [0.292, 7.362, 5.194], [1.312, 7.904, 11.074], [9.172, 2.945, 11.272], [8.717, 0.44, 5.895], [3.476, 9.358, 5.769], [0.119, 4.393, 5.611], [10.071, 3.192, 6.606], [2.737, 1.169, 11.347], [9.642, 1.796, 5.893], [0.574, 0.648, 8.393], [2.719, 8.124, 11.875], [3.734, 2.245, 12.153], [9.538, 2.492, 12.758], [8.234, 5.179, 7.507], [0.927, 6.403, 10.855], [5.866, 0.78, 7.396], [6.63, 5.885, 22.31], [4.993, 5.688, 18.106], [4.881, 6.998, 22.019], [6.612, 6.909, 18.461], [6.628, 4.512, 23.782], [4.682, 9.638, 16.348], [1.382, 3.221, 23.41], [6.669, 0.301, 20.171], [3.132, 4.512, 23.781], [6.995, 3.164, 19.027], [8.381, 8.472, 23.406], [3.1, 1.444, 18.398], [1.383, 9.727, 21.824], [2.786, 2.944, 19.709], [8.38, 4.454, 19.677], [6.682, 5.636, 20.155], [3.13, 5.885, 22.308], [3.13, 9.762, 23.782], [10.131, 0.638, 22.306], [10.131, 4.515, 23.783], [3.131, 2.071, 23.837], [6.631, 7.321, 23.835], [1.532, 9.241, 19.739], [1.382, 4.476, 21.827], [1.882, 7.379, 15.327], [10.125, 5.587, 20.2], [4.845, 8.287, 17.937], [8.954, 9.518, 14.544], [8.55, 0.578, 17.606], [8.379, 4.476, 21.828], [8.381, 3.221, 23.41], [6.302, 0.336, 15.891], [10.131, 2.073, 23.834], [3.13, 7.321, 23.833], [4.881, 1.75, 22.02], [10.131, 7.324, 23.834], [1.477, 2.393, 17.287], [1.715, 8.125, 17.976], [10.468, 7.328, 15.903], [8.379, 9.726, 21.822], [3.616, 8.569, 15.026], [10.061, 3.22, 19.136], [1.355, 0.229, 18.43], [4.874, 0.338, 18.149], [8.38, 7.001, 22.019], [3.102, 5.551, 20.142], [6.649, 8.285, 19.91], [7.884, 9.561, 16.099], [3.216, 0.288, 20.155], [8.26, 5.734, 18.112], [10.268, 1.427, 18.273], [6.63, 0.636, 22.31], [1.442, 5.52, 18.205], [9.842, 0.588, 20.069], [10.13, 9.764, 23.776], [1.382, 8.471, 23.406], [4.88, 9.723, 21.825], [1.382, 1.753, 22.019], [8.327, 9.642, 19.667], [1.315, 4.334, 19.734], [4.882, 4.474, 21.825], [6.632, 2.071, 23.836], [6.631, 9.762, 23.781], [4.881, 8.469, 23.409], [3.059, 6.243, 16.394], [8.38, 1.752, 22.019], [3.13, 0.636, 22.311], [3.172, 6.769, 18.449], [1.38, 7.001, 22.018], [4.968, 9.534, 19.749], [10.13, 5.887, 22.311], [4.882, 3.22, 23.408], [10.422, 8.517, 11.927], [10.194, 0.503, 13.356], [4.437, 2.906, 17.695], [10.187, 6.992, 18.034], [1.511, 6.292, 13.837], [6.406, 2.108, 17.202], [5.388, 7.339, 13.98], [3.741, 10.445, 11.074], [7.139, 5.704, 13.93], [3.288, 8.223, 19.984], [8.133, 8.43, 17.845], [9.534, 6.591, 13.646], [4.902, 4.082, 19.633], [10.12, 8.505, 19.701], [2.288, 4.749, 11.9], [3.856, 4.272, 15.984], [3.128, 0.668, 16.292], [6.319, 8.318, 15.707], [4.647, 5.224, 14.126]]}, "structure_after_r2SCAN": {"cell_angstrom": [10.5, 10.5, 29.0], "elements": "O O Si O O O O O O Si Si Si Si O O Si O Si O O O Si Si O O Si O O Si O O O O Si O Si Si O O Si O O O O O O O O Si O O O Si O O O O Si Si Si Si O Si Si O O O O O Si O O Hf O O Hf O Hf Hf O O O Hf Hf O O Hf O Hf O Hf O O O Hf O Hf O O O O O Hf O O O O O O O O O O O O O O O O Hf O O Hf Hf O O O Hf O O Hf Hf O O O Hf O O Hf Hf O Hf Hf Hf O Y O Y O Y Y O O O O Sr Y O Sr Y O O O", "tags": "1100100101001000111011101110101010011110011010010110010101100001001110102121212121212111222222121111122122221112111121111112112222112222122121221111111111111111111", "positions_angstrom": [[2.01, 3.094, 14.675], [4.404, 8.399, 9.775], [0.344, 5.976, 6.09], [9.718, 9.804, 5.279], [6.074, 0.878, 12.012], [4.152, 6.838, 7.777], [7.251, 0.693, 5.163], [10.32, 2.843, 10.22], [0.529, 8.757, 7.397], [7.258, 0.536, 10.973], [0.458, 9.596, 8.769], [3.5, 6.407, 6.35], [3.976, 8.881, 11.238], [6.832, 5.11, 6.64], [0.654, 3.058, 7.822], [5.507, 4.121, 6.508], [6.794, 10.304, 9.642], [9.021, 8.629, 10.951], [8.117, 5.809, 8.947], [6.113, 8.684, 7.783], [5.414, 2.733, 10.333], [4.991, 4.138, 9.59], [7.63, 5.714, 10.439], [4.323, 5.068, 5.893], [0.016, 1.226, 15.416], [1.48, 1.92, 15.608], [5.738, 3.733, 15.404], [5.189, 3.599, 8.017], [0.81, 2.122, 9.131], [5.562, 2.706, 5.637], [8.516, 4.58, 11.259], [8.28, 10.356, 7.366], [8.024, 1.906, 10.608], [6.818, 10.139, 8.049], [4.544, 0.043, 5.247], [5.259, 2.289, 11.857], [5.825, 4.468, 13.939], [8.312, 9.955, 11.665], [9.502, 9.135, 9.497], [5.759, 1.071, 5.8], [3.595, 9.379, 7.397], [5.168, 8.569, 12.251], [6.096, 5.252, 10.304], [9.48, 6.137, 7.02], [6.033, 3.32, 12.829], [8.721, 3.647, 7.37], [3.735, 7.748, 5.388], [1.478, 8.956, 9.845], [0.486, 8.895, 5.763], [2.15, 1.926, 10.038], [8.119, 7.219, 11.094], [1.92, 6.02, 6.568], [4.563, 8.34, 8.201], [1.353, 0.792, 12.343], [1.916, 9.595, 5.318], [3.581, 4.656, 10.009], [0.292, 7.362, 5.194], [1.241, 7.835, 11.047], [9.05, 3.001, 11.229], [8.717, 0.44, 5.895], [3.476, 9.358, 5.769], [0.119, 4.393, 5.611], [10.071, 3.192, 6.606], [2.607, 1.166, 11.436], [9.642, 1.796, 5.893], [0.574, 0.648, 8.393], [2.685, 8.011, 11.823], [3.658, 2.204, 12.21], [9.402, 2.593, 12.731], [8.234, 5.179, 7.507], [0.822, 6.355, 10.772], [5.866, 0.78, 7.396], [6.242, 5.899, 21.932], [4.614, 5.744, 17.759], [4.494, 7.013, 21.641], [6.242, 6.944, 18.085], [6.241, 4.526, 23.404], [4.255, 9.742, 16.018], [0.995, 3.236, 23.032], [6.276, 0.328, 19.797], [2.744, 4.527, 23.403], [6.6, 3.19, 18.726], [7.994, 8.486, 23.028], [2.733, 1.525, 18.137], [0.996, 9.741, 21.446], [2.463, 2.99, 19.476], [8.004, 4.468, 19.308], [6.316, 5.68, 19.787], [2.742, 5.899, 21.93], [2.743, 9.776, 23.404], [9.744, 0.653, 21.928], [9.743, 4.529, 23.405], [2.744, 2.086, 23.459], [6.244, 7.336, 23.457], [1.107, 9.298, 19.352], [0.995, 4.49, 21.449], [1.491, 7.447, 15.085], [9.769, 5.596, 19.799], [4.407, 8.36, 17.61], [8.694, 9.676, 14.428], [8.098, 0.576, 17.316], [7.992, 4.491, 21.45], [7.994, 3.235, 23.032], [5.878, 0.396, 15.543], [9.744, 2.088, 23.456], [2.743, 7.335, 23.455], [4.494, 1.764, 21.642], [9.744, 7.338, 23.456], [1.187, 2.611, 17.128], [1.309, 8.164, 17.573], [10.059, 7.216, 15.559], [7.992, 9.74, 21.444], [3.135, 8.726, 14.736], [9.654, 3.232, 18.727], [0.994, 0.301, 18.049], [4.48, 0.403, 17.81], [7.993, 7.015, 21.641], [2.703, 5.597, 19.773], [6.255, 8.319, 19.531], [7.445, 9.606, 15.815], [2.825, 0.311, 19.811], [7.865, 5.738, 17.737], [9.893, 1.456, 17.813], [6.243, 0.65, 21.932], [1.118, 5.536, 17.788], [9.492, 0.603, 19.66], [9.743, 9.779, 23.398], [0.995, 8.486, 23.028], [4.493, 9.737, 21.447], [0.995, 1.767, 21.642], [7.952, 9.697, 19.281], [0.948, 4.337, 19.318], [4.494, 4.488, 21.447], [6.244, 2.086, 23.458], [6.244, 9.777, 23.403], [4.494, 8.483, 23.031], [2.838, 6.38, 16.029], [7.993, 1.766, 21.641], [2.743, 0.65, 21.933], [2.801, 6.838, 18.109], [0.993, 7.016, 21.64], [4.576, 9.558, 19.388], [9.742, 5.901, 21.933], [4.494, 3.235, 23.03], [10.372, 8.473, 11.906], [9.963, 0.587, 13.321], [4.052, 2.971, 17.403], [9.786, 6.982, 17.69], [1.295, 6.27, 13.643], [6.006, 2.115, 16.93], [4.877, 7.294, 13.838], [3.561, 10.426, 11.09], [6.765, 5.77, 13.822], [2.853, 8.269, 19.638], [7.773, 8.435, 17.499], [9.305, 6.233, 13.388], [4.536, 4.149, 19.287], [9.731, 8.522, 19.335], [2.202, 4.683, 11.837], [3.458, 4.337, 15.71], [2.7, 0.844, 15.981], [5.861, 8.346, 15.469], [4.288, 5.094, 13.773]]}, "run_times": ["melt and quench of 2 cells with the learned potential PET-MAD, 64 runs (163 atoms): 2,223 to 6,086 s each on 4 vCPUs (AMD EPYC, Intel Xeon).", "r²SCAN relaxation, 128 runs (163 atoms): 107 to 1,267 s each on 16 vCPUs (AMD EPYC, Intel Xeon).", "HSE06 single point, 4 runs (163 atoms): 440 to 743 s each on 16 vCPUs (AMD EPYC)."]}